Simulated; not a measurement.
{"formula": "SrCa8Ir2", "space_group": "C2/m", "property": "electric field gradients and quadrupole couplings", "method": {"name": "r²SCAN", "program": "dft", "known_error": "These runs use's own PAW data, which differ from the ground state's."}, "notes": ["The gradients are for atoms at rest. Vzz is the tensor's principal value of largest size. A coupling is the size of eQVzz/h, for the isotope's tabulated quadrupole moment Q (Stone, IAEA, INDC(NDS)-0833, 2021). A site's number counts its element's sites in the structure's order.", "Spin–orbit coupling is left out, which can move the gradients at and beside Ir. In our tests it moved some heavy elements' by next to nothing, and Bi's in Bi₂Se₃ by over half."], "caution": "Some of these results are doubtful; see the notes after them.", "values": {"sites": {"Sr": {"Vzz_1e21_V_per_m2": -1.14, "asymmetry": 0.92, "isotope": "87Sr", "quadrupole_coupling_size_MHz": 8.43, "highest_NQR_line_MHz": 1.3}, "Ca1": {"Vzz_1e21_V_per_m2": 2.37, "asymmetry": 0.39, "isotope": "43Ca", "quadrupole_coupling_size_MHz": 2.34, "highest_NQR_line_MHz": 0.493}, "Ca2": {"Vzz_1e21_V_per_m2": 2.5, "asymmetry": 0.38, "isotope": "43Ca", "quadrupole_coupling_size_MHz": 2.47, "highest_NQR_line_MHz": 0.522}, "Ca3": {"Vzz_1e21_V_per_m2": 1.77, "asymmetry": 0.3, "isotope": "43Ca", "quadrupole_coupling_size_MHz": 1.74, "highest_NQR_line_MHz": 0.37}, "Ca4": {"Vzz_1e21_V_per_m2": -2.13, "asymmetry": 0.81, "isotope": "43Ca", "quadrupole_coupling_size_MHz": 2.1, "highest_NQR_line_MHz": 0.418}, "Ir": {"Vzz_1e21_V_per_m2": 4.77, "asymmetry": 0.36, "Vzz_axis": "along b", "isotope": "191Ir", "quadrupole_coupling_size_MHz": 94.0, "highest_NQR_line_MHz": 48.0}}}, "structure": {"cell": {"a": 21.853, "b": 4.174, "c": 9.262, "beta": 115.24}, "sites": [["Sr", "2a", 0, 0, 0], ["Ca", "4i", 0.1184, 0, 0.4941], ["Ca", "4i", 0.1862, 0, 0.9363], ["Ca", "4i", 0.2894, 0, 0.7092], ["Ca", "4i", 0.4464, 0, 0.2897], ["Ir", "4i", 0.3061, 0, 0.2759]], "relaxed_in": "r²SCAN", "starting_structure": "a calculated one from the Alexandria database"}, "ground_state": {"method": "r²SCAN", "program": "dft", "energy_above_hull_meV_per_atom": 53, "magnetic_order": null}, "notes_on_the_results": {"notes": ["By Löwdin's projections in the DFT code, Ir's d orbitals hold 8.41 electrons, and dxy + dx²−y² − (dxz + dyz)/2 − dz² is −0.02, with z along the axis of Vzz. These counts move charge from anions to cations, so they compare only between sites with like neighbours, and to about 0.03 electron. A positive imbalance makes Vzz more positive, but uneven p orbitals, which aren't counted, often outweigh it.", "The gradient at Ir is less sure than the known error says.", "At Sr, Ca1, Ca2, Ca3 and Ca4, a coarser mesh of k-points may change the gradient by up to a quarter, or by 0.04 × 10²¹ V/m² where it is small.", "Where the asymmetry is near 1, Vzz's sign and axis say little."]}, "run_times": {"this_property": ["r²SCAN single point with electric field gradients (11 atoms, 525 k-points): 3.8 min on 4 vCPUs (Intel Xeon).", "r²SCAN single point with electric field gradients on a coarser k-mesh as a check (11 atoms, 240 k-points): 1.9 min on 4 vCPUs (Intel Xeon).", "r²SCAN single point (11 atoms, 240 k-points): 16 s on 16 vCPUs (AMD EPYC).", "Together these used 27 vCPU-minutes."]}}